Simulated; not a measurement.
{"formula": "MnCr2TaO8", "space_group": "Cmmm", "property": "relaxed structure and formation energy", "method": {"name": "r²SCAN+U (U = 1.7 eV on Mn and 1 eV on Cr)", "program": "dft", "known_error": "On oxides and halides with a U in our tests, it missed measured formation enthalpies by 0.03 eV per atom and volumes by 1% on average. Its competing phases and elements may have used any of our builds. Put on one zero, their energies agreed within 0.13 meV per atom in nine of ten, but about one magnetic run in fifty ended in another state."}, "notes": ["A learned potential took the relaxation's first steps, and DFT finished it. No distortion of lower symmetry was looked for, except any that an order of spins or orbitals brings, so the crystal may be unstable against one.", "The values with spin–orbit coupling rest on a further run, with no atom moved and the spins started along c. All the others leave it out.", "The hull is built from a list of measured and predicted phases of these elements, in the same method. Most of those were relaxed by a learned potential and then loosely by DFT, which in a few left the potential's cell as it was.", "The energies of the metals with a U, and of O₂, F₂ and Cl₂, each have a shift that is fitted to measured formation enthalpies.", "A label such as O1 counts that element's sites, in the structure's order.", "The formation energy is relative to Mn's fitted energy, Cr's fitted energy, bcc Ta and O₂'s fitted energy.", "Our list of phases has no other structure of this formula, so none was compared.", "Its gap is called direct or indirect in the zone of the magnetic cell, which is twice as large as the crystal's primitive cell and folds its bands.", "In our tests on oxides, the gap in r²SCAN with a U missed measured ones by 0.5 eV on average, and was about as often too wide as too narrow.", "r²SCAN+U can choose the wrong magnetic order, or give one to a crystal that really has none."], "caution": "Some of these results are doubtful; see the notes after them.", "structure": {"cell": {"a": 6.382, "b": 6.441, "c": 5.921}, "sites": [["Mn", "2a", 0, 0, 0], ["Cr", "4l", 0, 0.5, 0.2427], ["Ta", "2d", 0, 0, 0.5], ["O", "4g", 0.3017, 0, 0], ["O", "4h", 0.3087, 0, 0.5], ["O", "8n", 0, 0.1955, 0.2431]], "relaxed_in": "r²SCAN+U (U = 1.7 eV on Mn and 1 eV on Cr)", "before_relaxation": {"source": "a calculated one from the Alexandria database", "space_group": "Cmmm", "cell": {"a": 6.487, "b": 6.557, "c": 6.029}, "sites": [["Mn", "2a", 0, 0, 0], ["Cr", "4l", 0, 0.5, 0.2447], ["Ta", "2d", 0, 0, 0.5], ["O", "4g", 0.3013, 0, 0], ["O", "4h", 0.3072, 0, 0.5], ["O", "8n", 0, 0.1942, 0.2464]]}}, "values": {"formation_energy_eV_per_atom": -2.384, "energy_above_hull_meV_per_atom": 32, "band_gap_eV": 0.21, "gap_is_direct": false, "least_direct_gap_eV": 0.27, "density_g_per_cm3": 6.39, "volume_Å3_per_atom": 10.14, "magnetic_order": "antiferromagnetic", "kind_of_order_is_decided_in_this_method": false, "net_moment_μB_per_formula_unit": 0.0, "formation_energy_with_spin_orbit_eV_per_atom": -2.383, "band_gap_with_spin_orbit_eV": 0.21, "dimensions_of_bonding": 3, "is_polar": false, "nearest_neighbours_Å": {"Cr–O": 1.91, "Mn–O": 1.91, "Ta–O": 1.97}, "neighbours": {"Mn": "6 O (4 at 1.91 and 2 at 1.93 Å) [MnO₆ octahedron, angles 82 to 98°]", "Cr": "6 O (2 at 1.91, 2 at 1.95 and 2 at 1.96 Å) [CrO₆ octahedron, angles 77 to 100°]", "Ta": "6 O at 1.97 Å [TaO₆ octahedron, angles 79 to 101°]", "O1": "2 Cr at 1.91 Å and 1 Mn at 1.93 Å", "O2": "2 Cr at 1.95 Å and 1 Ta at 1.97 Å", "O3": "1 Mn at 1.91 Å, 1 Cr at 1.96 Å and 1 Ta at 1.97 Å"}, "shortest_distances_of_other_pairs_Å": {"Cr–Cr": 2.87, "Mn–Ta": 2.96, "Mn–Cr": 3.5, "Cr–Ta": 3.54}, "lowest_mixture_of_other_formulas": [{"formula": "CrTaO4", "space_group": "I4_1md", "share_of_atoms": 0.5, "formation_energy_eV_per_atom": -2.875, "structure_is_from": "the Materials Project"}, {"formula": "CrO2", "space_group": "P4_2/mnm", "share_of_atoms": 0.25, "formation_energy_eV_per_atom": -2.077, "structure_is_from": "the Materials Project"}, {"formula": "MnO2", "space_group": "P4_2/mnm", "share_of_atoms": 0.25, "formation_energy_eV_per_atom": -1.836, "structure_is_from": "the Materials Project"}], "energy_above_that_mixture_meV_per_atom": 32}, "notes_on_the_results": {"notes": ["Through its 6 O, Mn shares edges with 2 Ta, and corners with 8 Cr. Through its 6 O, Cr shares edges with 2 Cr, and corners with 4 Mn and 4 Ta. Through its 6 O, Ta shares edges with 2 Mn, and corners with 8 Cr.", "The magnetic order is undecided, since the lowest states are too close to rank with confidence.", "The gap depends on the order: in r²SCAN+U and on the same k-points, another state, with a net moment of 2.0 μB per formula unit, has no gap.", "In its magnetic order, a distortion strains the crystal by up to 0.2% and shifts atoms by up to 0.04 Å, which is averaged out in the structure that is given. Before that averaging, Mn has 6 O (1 at 1.85, 4 at 1.91 and 1 at 2.00 Å); Cr has 6 O (1 at 1.89, 2 at 1.95 and 3 at 1.96 Å).", "Occupations of the d shells' natural orbitals, out of 1 for each spin, with U = 1 eV on Cr and 1.7 eV on Mn: Mn, majority 0.99 × 3, 0.48 × 2 and minority 0.32, 0.31, 0.17, 0.13, 0.09; Cr, majority 0.97, 0.96, 0.75, 0.35, 0.33 and minority 0.28, 0.26, 0.12, 0.11, 0.09.", "The electrons with a U may settle in several states, and this is the lowest that a search found in this cell.", "Spin–orbit coupling changes the gap by at most a third, and on average narrows the direct gaps by under a third of the least one, so the bands are taken not to be inverted by it."]}, "run_times": {"relaxation_and_ground_state": ["The learned potential PET-OMat, first guess at the structure, which DFT may not use (12 atoms): 7 s on 4 vCPUs (AMD EPYC).", "r²SCAN+U single point, 24 runs: from 9 s (12 atoms, 72 k-points, spin-polarised) to 35 s (24 atoms, 24 k-points, spin-polarised, light settings) on 4 vCPUs (AMD EPYC), summing to 8.1 min.", "r²SCAN+U single point, 20 runs (spin-polarised): from 10 s (24 atoms, 128 k-points, light settings) to 71 s (24 atoms, 384 k-points) on 16 vCPUs (AMD EPYC), summing to 7.3 min.", "r²SCAN+U search for the lowest filling of the orbitals, 3 runs (spin-polarised, light settings): from 15 s (12 atoms, 32 k-points) to 28 s (24 atoms, 18 k-points) on 4 vCPUs (AMD EPYC), summing to 66 s.", "r²SCAN+U relaxation, 5 runs (spin-polarised): from 18 s (12 atoms, 288 k-points, 6 steps) to 54 s (24 atoms, 80 k-points, 7 steps) on 16 vCPUs (AMD EPYC), summing to 3.2 min.", "r²SCAN+U single point with band energies, 3 runs (24 atoms, spin-polarised): from 22 s (48 k-points, bands at 12 k-points) to 90 s (384 k-points, bands at 157 k-points) on 16 vCPUs (AMD EPYC), summing to 3.0 min.", "r²SCAN+U+SOC single point with band energies, 2 runs (24 atoms, 48 k-points): 47 s (with a search for the band edges over many further k-points) and 51 s (bands at 12 k-points) on 16 vCPUs (AMD EPYC).", "Together these used 4.7 vCPU-hours."]}}